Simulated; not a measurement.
{"material": "Hf0.75Zr0.25O2 with La on 12.5% of the cation sites and compensating vacancies on 3.12% of the O sites, stress-free", "wanted": "its permittivity, stiffness and piezoelectric constants", "series": ["Fluorite oxides with 4 La on cation sites and 2 anion vacancies, in a cell of 32 formula units, stress-free: the host changes", "Hf0.75Zr0.25O2 with 4 X on cation sites and 2 anion vacancies, in a cell of 32 formula units, stress-free: the element X changes", "Hf0.75Zr0.25O2 with 2n La on cation sites and n anion vacancies, in a cell of 32 formula units, stress-free: the number n changes"], "method": "Plane-wave PAW DFT in our DFT code, at 0 K, in a neutral periodic cell of 32 formula units, Hf21Zr7La4O62, with a smooth cutoff centred at 570 eV (510 in HSE06). Structures were searched with the learned potential PET-MAD, and relaxed on the forces of r²SCAN+rVV10. The cations are in one fixed quasi-random arrangement. Vacancies and guest anions are on the lowest sites that a search of each stress-free phase found. The search for the tetragonal phase leans against forms in which Hf and Zr lose their eighth bond, so such a form can lie lower. The cell's edges are relaxed and its angles held, but for the monoclinic one. Values in r²SCAN, PBEsol, LDA and HSE06 are each relaxed again in that functional, on its own lattice. Gaps are between the last filled and the first empty level on four k-points that include Γ, after a search for lower electronic states. Optical permittivities and Born charges are by perturbation theory, on k-points that our DFT code refines. The ions' harmonic response, the stiffness and the Berry phases are by finite differences on the k-point (¼, ¼, ¼), and in HSE06 on those four points.", "definitions": "Permittivities are relative and at fixed strain, stiffnesses are at fixed field, and piezoelectric constants are the proper ones. All are those of one domain, with no part from moving walls, hopping defects or a change of phase. Axes 1, 2 and 3 are x, y and z, which lie along or near each cell's a, b and c. In the polar phase a is the long axis, and c points along the polarisation as counted from the fluorite structure. The tetragonal phase has a cell like the fluorite's, and its fourfold axis is that of its largest shift, which is usually a. d33f is along c, with the plane across it clamped. A mean is a third of the trace. The effective polar frequency is that at which one vibration with all the Born charges' strength would give the ions' part of the permittivity. The shifts are means along axis 3, for a field or a strain along it, and linearity is tested only there. Coordinations are Hoppe's effective ones.", "known_errors": ["Mean errors of r²SCAN+rVV10 against measurements at room temperature, with marks that were set beforehand: monoclinic and polar fluorites' static permittivity, 17% on 4 values (mark 25%); bulk yttria-stabilised zirconia's static permittivity, 21% on 4 values (mark 20%) and 44% on 1 change with doping, which misses; doped tetragonal and cubic films' static permittivity, 41% on 6 values (mark 25%), which misses; yttria-stabilised zirconia's optical permittivity, 9% on 1 value (mark 10%).", "For HfO2 and its alloys alone, the sizes were off by these amounts: static permittivity −31 to +145% (8 values).", "For ZrO2 and its alloys alone, the sizes were off by these amounts: static permittivity −11 to +27% (6 values); optical permittivity +9% (1 value).", "Laboratories differ by up to about half on these permittivities. Stiffnesses, piezoelectric constants, strained films and uncompensated vacancies weren't checked against measurements.", "Against denser k-meshes, in one or two doped cells, the semilocal permittivities, stiffnesses and e33 moved by 0.2% at most, and the shears' e by under 2%, but the one k-point splits tetragonal HfO2's two equal principal values by up to 6%.", "In 16 polar cells VASP, along our DFT code's patterns of shifts, differed on average by 2.9% in the ions' part of ε33, 3.7% in e33 and 0.6% in C33.", "In 3 doped hafnias, the standard deviation between two or three quasi-random arrangements was 0 to 2% in the monoclinic phase's mean static permittivity, 1 to 5% in the polar one's, 18 to 39% in the tetragonal one's and 7 to 43% in e33.", "In 5 doped zirconias, the standard deviation between two or three quasi-random arrangements was 0 to 1% in the monoclinic phase's mean static permittivity, 1 to 10% in the polar one's, 2 to 7% in the tetragonal one's and 3 to 32% in e33."], "doubts": ["Some of these results are doubtful; see the notes after them."], "phases": {"polar orthorhombic (Pca2₁)": {"mean_static_permittivity": {"r²SCAN+rVV10": 25.2, "r²SCAN": 27.2, "PBEsol": 26.7, "LDA": 25.5, "HSE06": 24.9}, "static_permittivity_11_22_33": {"r²SCAN+rVV10": [23.0, 24.4, 28.3], "r²SCAN": [23.9, 25.2, 32.4], "PBEsol": [23.5, 26.3, 30.3], "LDA": [22.4, 25.1, 29.0], "HSE06": [22.0, 24.6, 27.9]}, "mean_optical_permittivity": {"r²SCAN+rVV10": 4.73, "r²SCAN": 4.71, "PBEsol": 5.14, "LDA": 5.16, "HSE06": 4.4}, "e33_C_per_m2": {"r²SCAN+rVV10": 0.04, "r²SCAN": 0.8, "PBEsol": -0.51, "LDA": -0.66, "HSE06": -0.58}, "e31_C_per_m2": {"r²SCAN+rVV10": -1.24, "r²SCAN": -2.07, "PBEsol": -1.17, "LDA": -0.68, "HSE06": -1.41}, "e32_C_per_m2": {"r²SCAN+rVV10": -1.34, "r²SCAN": -1.53, "PBEsol": -1.51, "LDA": -1.53, "HSE06": -1.37}, "e15_C_per_m2": {"r²SCAN+rVV10": 0.06, "r²SCAN": 0.14, "PBEsol": 0.1, "LDA": 0.19, "HSE06": -0.06}, "e24_C_per_m2": {"r²SCAN+rVV10": 0.49, "r²SCAN": 0.52, "PBEsol": 0.53, "LDA": 0.54, "HSE06": 0.43}, "d33_pm_per_V": {"r²SCAN+rVV10": 4.8, "r²SCAN": 30.5, "PBEsol": 1.0, "LDA": -0.1, "HSE06": 0.5}, "d31_pm_per_V": {"r²SCAN+rVV10": -4.9, "r²SCAN": -27.2, "PBEsol": -2.5, "LDA": 0.0, "HSE06": -3.9}, "d32_pm_per_V": {"r²SCAN+rVV10": -4.1, "r²SCAN": -10.0, "PBEsol": -4.1, "LDA": -4.4, "HSE06": -2.8}, "d15_pm_per_V": {"r²SCAN+rVV10": 2.5, "r²SCAN": 20.5, "PBEsol": 1.7, "LDA": 2.9, "HSE06": -1.3}, "d24_pm_per_V": {"r²SCAN+rVV10": 8.3, "r²SCAN": 20.6, "PBEsol": 8.1, "LDA": 7.6, "HSE06": 6.2}, "d33f_pm_per_V": {"r²SCAN+rVV10": 1.01, "r²SCAN": 8.07, "PBEsol": -1.36, "LDA": -1.75, "HSE06": -1.56}, "C11_C22_C33_GPa": {"r²SCAN+rVV10": [313, 354, 346], "r²SCAN": [284, 350, 328], "PBEsol": [306, 341, 357], "LDA": [338, 359, 378], "HSE06": [295, 361, 374]}, "C23_C13_C12_GPa": {"r²SCAN+rVV10": [137, 140, 129], "r²SCAN": [139, 145, 117], "PBEsol": [130, 118, 123], "LDA": [139, 134, 140], "HSE06": [129, 104, 117]}, "C44_C55_C66_GPa": {"r²SCAN+rVV10": [68, 62, 85], "r²SCAN": [55, 52, 80], "PBEsol": [70, 61, 79], "LDA": [75, 66, 84], "HSE06": [76, 60, 80]}, "Hill_bulk_and_shear_moduli_GPa": {"r²SCAN+rVV10": [202, 80], "r²SCAN": [195, 61], "PBEsol": [193, 81], "LDA": [211, 87], "HSE06": [190, 85]}, "gap_eV": {"r²SCAN+rVV10": 4.41, "r²SCAN": 4.43, "PBEsol": 3.81, "LDA": 3.77, "HSE06": 5.44}, "lattice_constants_A": {"r²SCAN+rVV10": [5.278, 5.101, 5.153], "r²SCAN": [5.297, 5.114, 5.167], "PBEsol": [5.274, 5.098, 5.143], "LDA": [5.223, 5.058, 5.101], "HSE06": [5.298, 5.115, 5.158]}, "what_explains_them_in_r²SCAN+rVV10": {"volume_per_cation_site_A3": 34.68, "density_g_per_cm3": 8.879, "by_element": {"La": {"coordination": 7.2, "bond_A": 2.431, "bader_charge_e": 2.15, "mean_born_charge_e": 4.26, "shift_against_O_pm_per_MV_per_cm": 1.37, "shift_against_O_pm_per_percent_of_strain": -0.26}, "Hf": {"coordination": 6.5, "bond_A": 2.127, "bader_charge_e": 2.72, "mean_born_charge_e": 5.18, "shift_against_O_pm_per_MV_per_cm": 1.1, "shift_against_O_pm_per_percent_of_strain": 0.12}, "Zr": {"coordination": 6.2, "bond_A": 2.128, "bader_charge_e": 2.67, "mean_born_charge_e": 5.26, "shift_against_O_pm_per_MV_per_cm": 0.86, "shift_against_O_pm_per_percent_of_strain": -1.19}, "O": {"coordination": 3.2, "bond_A": 2.14, "bader_charge_e": -1.36, "mean_born_charge_e": -2.62}}, "largest_shear_stress_that_the_held_shape_leaves_GPa": 1.0, "anions'_mean_polar_shift_A": 0.229, "vacancies'_and_guest_anions'_sites": [{"what": "anion vacancy", "bonded_sites": ["Hf", "Hf", "La"], "nearest_dopant_A": 2.0, "nearest_vacancy_A": 5.8}, {"what": "anion vacancy", "bonded_sites": ["Hf", "Hf", "La"], "nearest_dopant_A": 2.2, "nearest_vacancy_A": 5.8}], "effective_polar_frequency_per_cm": 274, "ions'_part_of_the_permittivity_33": {"linear": 23.5, "between fields of ±1 MV/cm": 24.2}, "with_the_ions_clamped": {"e33_C_per_m2": 0.46, "C33_GPa": 418}, "ions'_part_of_e33_C_per_m2": {"linear": -0.42, "between strains of ±0.5%": -0.47}}}, "tetragonal (P4₂/nmc)": {"mean_static_permittivity": {"r²SCAN+rVV10": 31.1, "r²SCAN": 34.0, "PBEsol": 33.7, "LDA": 30.5, "HSE06": 32.3}, "static_permittivity's_principal_values": {"r²SCAN+rVV10": [27.7, 28.3, 37.3], "r²SCAN": [29.1, 29.4, 43.6], "PBEsol": [29.4, 30.4, 41.2], "LDA": [27.1, 29.0, 35.6], "HSE06": [27.8, 28.3, 40.8]}, "mean_optical_permittivity": {"r²SCAN+rVV10": 4.78, "r²SCAN": 4.75, "PBEsol": 5.2, "LDA": 5.22, "HSE06": 4.45}, "Hill_bulk_and_shear_moduli_GPa": {"r²SCAN+rVV10": [198, 78]}, "gap_eV": {"r²SCAN+rVV10": 4.48, "r²SCAN": 4.5, "PBEsol": 4.0, "LDA": 3.99, "HSE06": 5.69}, "lattice_constants_A": {"r²SCAN+rVV10": [5.161, 5.166, 5.146], "r²SCAN": [5.177, 5.182, 5.162], "PBEsol": [5.151, 5.157, 5.14], "LDA": [5.105, 5.113, 5.094], "HSE06": [5.171, 5.175, 5.154]}, "share_of_Hf_and_Zr_with_eight_bonds_of_those_that_vacancies_allow": {"r²SCAN+rVV10": 0.48, "r²SCAN": 0.43, "PBEsol": 0.48, "LDA": 0.48, "HSE06": 0.43}, "note": "In r²SCAN+rVV10 it's nearer to the cubic phase than to the tetragonal one.", "what_explains_them_in_r²SCAN+rVV10": {"volume_per_cation_site_A3": 34.31, "density_g_per_cm3": 8.976, "by_element": {"La": {"coordination": 7.7, "bond_A": 2.445, "bader_charge_e": 2.15, "mean_born_charge_e": 4.23, "shift_against_O_pm_per_MV_per_cm": 0.85}, "Hf": {"coordination": 6.6, "bond_A": 2.138, "bader_charge_e": 2.73, "mean_born_charge_e": 5.23, "shift_against_O_pm_per_MV_per_cm": 0.99}, "Zr": {"coordination": 6.8, "bond_A": 2.158, "bader_charge_e": 2.69, "mean_born_charge_e": 5.38, "shift_against_O_pm_per_MV_per_cm": 1.12}, "O": {"coordination": 3.3, "bond_A": 2.159, "bader_charge_e": -1.37, "mean_born_charge_e": -2.65}}, "largest_shear_stress_that_the_held_shape_leaves_GPa": 1.5, "anions'_mean_tetragonal_shift_along_a_b_c_A": [0.06, 0.01, 0.1], "vacancies'_and_guest_anions'_sites": [{"what": "anion vacancy", "bonded_sites": ["Hf", "Hf", "Zr", "Zr"], "nearest_dopant_A": 4.3, "nearest_vacancy_A": 6.3}, {"what": "anion vacancy", "bonded_sites": ["Hf", "Hf", "Hf", "Hf"], "nearest_dopant_A": 4.3, "nearest_vacancy_A": 6.3}], "effective_polar_frequency_per_cm": 243, "ions'_part_of_the_permittivity_33": {"linear": 25.0, "between fields of ±1 MV/cm": 25.1}}}, "monoclinic (P2₁/c)": {"mean_static_permittivity": {"r²SCAN+rVV10": 19.0, "r²SCAN": 19.6, "PBEsol": 19.9, "LDA": 18.9, "HSE06": 18.8}, "static_permittivity's_principal_values": {"r²SCAN+rVV10": [16.5, 19.6, 21.1], "r²SCAN": [16.9, 20.0, 21.7], "PBEsol": [17.2, 20.4, 22.2], "LDA": [16.3, 19.4, 20.9], "HSE06": [16.5, 19.2, 20.9]}, "mean_optical_permittivity": {"r²SCAN+rVV10": 4.59, "r²SCAN": 4.55, "PBEsol": 4.96, "LDA": 4.99, "HSE06": 4.26}, "Hill_bulk_and_shear_moduli_GPa": {"r²SCAN+rVV10": [176, 83]}, "gap_eV": {"r²SCAN+rVV10": 4.08, "r²SCAN": 4.11, "PBEsol": 3.61, "LDA": 3.57, "HSE06": 5.24}, "lattice_constants_A": {"r²SCAN+rVV10": [5.331, 5.185, 5.241], "r²SCAN": [5.361, 5.205, 5.246], "PBEsol": [5.333, 5.187, 5.233], "LDA": [5.276, 5.143, 5.195], "HSE06": [5.365, 5.212, 5.237]}, "what_explains_them_in_r²SCAN+rVV10": {"angles_deg": [90.0, 90.0, 98.4], "volume_per_cation_site_A3": 35.83, "density_g_per_cm3": 8.596, "by_element": {"La": {"coordination": 6.6, "bond_A": 2.394, "bader_charge_e": 2.15, "mean_born_charge_e": 4.27, "shift_against_O_pm_per_MV_per_cm": 0.67}, "Hf": {"coordination": 6.5, "bond_A": 2.126, "bader_charge_e": 2.71, "mean_born_charge_e": 5.12, "shift_against_O_pm_per_MV_per_cm": 0.59}, "Zr": {"coordination": 6.4, "bond_A": 2.133, "bader_charge_e": 2.67, "mean_born_charge_e": 5.15, "shift_against_O_pm_per_MV_per_cm": 0.58}, "O": {"coordination": 3.3, "bond_A": 2.141, "bader_charge_e": -1.36, "mean_born_charge_e": -2.59}}, "largest_shear_stress_that_the_held_shape_leaves_GPa": 0.3, "vacancies'_and_guest_anions'_sites": [{"what": "anion vacancy", "bonded_sites": ["Hf", "La", "Zr"], "nearest_dopant_A": 2.1, "nearest_vacancy_A": 5.5}, {"what": "anion vacancy", "bonded_sites": ["Hf", "Hf", "Zr"], "nearest_dopant_A": 3.6, "nearest_vacancy_A": 5.5}], "effective_polar_frequency_per_cm": 320, "ions'_part_of_the_permittivity_33": {"linear": 15.0, "between fields of ±1 MV/cm": 15.0}}}}, "changes": {"from": "Hf0.75Zr0.25O2, stress-free", "the polar phase's mean static permittivity": {"r²SCAN+rVV10": 3.3, "r²SCAN": 4.6, "PBEsol": 3.5, "LDA": 3.6, "HSE06": 3.2, "methods_agree_on_the_sign": "yes"}, "the polar phase's e33, in C/m²": {"r²SCAN+rVV10": 1.5, "r²SCAN": 2.12, "PBEsol": 0.88, "LDA": 0.88, "HSE06": 0.74, "methods_agree_on_the_sign": "yes"}, "the polar phase's d33 with its plane clamped, in pm/V": {"r²SCAN+rVV10": 4.65, "r²SCAN": 11.35, "PBEsol": 2.25, "LDA": 2.14, "HSE06": 1.65, "methods_agree_on_the_sign": "yes"}, "the tetragonal phase's mean static permittivity": {"r²SCAN+rVV10": -37.8, "r²SCAN": -62.3, "PBEsol": -39.2, "LDA": -20.1, "HSE06": -38.8, "methods_agree_on_the_sign": "yes"}, "the monoclinic phase's mean static permittivity": {"r²SCAN+rVV10": 1.1, "r²SCAN": 1.4, "PBEsol": 1.1, "LDA": 0.9, "HSE06": 1.3, "methods_agree_on_the_sign": "yes"}}, "r²SCAN+rVV10_structure_of_the_polar_phase": {"cell_A": [[10.556, 0.0, 0.0], [0.0, 10.202, 0.0], [0.0, 0.0, 10.306]], "fractional_positions": {"La": "0.9902 0.9985 0.9901; 0.7561 0.5077 0.7566; 0.5017 0.5150 0.4962; 0.4965 0.2310 0.2521", "Hf": "0.9935 0.9886 0.5048; 0.0198 0.7516 0.2528; 0.9844 0.4884 0.4982; 0.0149 0.2596 0.7456; 0.7768 0.9902 0.2599; 0.7380 0.7666 0.0149; 0.7416 0.7620 0.5022; 0.7601 0.4796 0.2596; 0.7377 0.2531 0.5030; 0.4866 0.9865 0.9903; 0.4881 0.7596 0.7433; 0.5218 0.7760 0.2451; 0.4883 0.4895 0.0137; 0.5157 0.2566 0.7515; 0.2624 0.9959 0.7441; 0.2445 0.0083 0.2277; 0.2396 0.7516 0.0023; 0.2383 0.7497 0.4976; 0.2432 0.4869 0.2400; 0.2358 0.2600 0.0006; 0.2383 0.2656 0.5058", "Zr": "0.0245 0.7505 0.7454; 0.9844 0.4892 0.9956; 0.0125 0.2572 0.2542; 0.7675 0.9883 0.7408; 0.7328 0.2578 0.0031; 0.4944 0.9944 0.5064; 0.2697 0.4846 0.7560", "O": "0.8515 0.8384 0.8663; 0.8894 0.8477 0.6228; 0.8800 0.8506 0.3793; 0.8747 0.8386 0.1344; 0.9567 0.5827 0.8135; 0.8311 0.5933 0.5465; 0.9254 0.5863 0.3070; 0.8072 0.5845 0.0199; 0.8791 0.3316 0.8820; 0.8912 0.3520 0.6201; 0.8672 0.3493 0.3772; 0.8824 0.3643 0.1312; 0.9337 0.0837 0.7855; 0.8205 0.0790 0.5601; 0.9482 0.0832 0.3273; 0.8206 0.1062 0.0991; 0.6066 0.8524 0.8792; 0.6305 0.8960 0.6253; 0.6299 0.8848 0.3789; 0.6352 0.9069 0.1289; 0.6161 0.6581 0.6363; 0.6612 0.6422 0.3409; 0.5780 0.6569 0.0914; 0.6068 0.3802 0.8861; 0.6383 0.3708 0.6317; 0.6335 0.3800 0.3756; 0.6327 0.3950 0.1271; 0.6832 0.1452 0.8215; 0.5668 0.1575 0.5712; 0.6832 0.1362 0.3404; 0.5734 0.1499 0.0522; 0.3571 0.8603 0.8695; 0.3821 0.8667 0.6114; 0.4032 0.7173 0.3837; 0.3848 0.8572 0.1186; 0.4566 0.5967 0.8485; 0.3372 0.6246 0.6230; 0.3295 0.6004 0.0974; 0.3685 0.3549 0.8778; 0.3810 0.3529 0.6311; 0.3498 0.3928 0.3745; 0.3685 0.3636 0.1199; 0.4338 0.0839 0.8155; 0.3222 0.1005 0.5761; 0.4148 0.0069 0.3261; 0.3363 0.0986 0.0727; 0.1239 0.8739 0.8633; 0.1385 0.8910 0.6196; 0.1344 0.8923 0.3732; 0.1382 0.8738 0.1263; 0.1932 0.6415 0.8427; 0.0831 0.6505 0.5723; 0.1734 0.6462 0.3332; 0.0725 0.6461 0.0819; 0.1202 0.3827 0.8770; 0.1367 0.3970 0.6268; 0.1068 0.3892 0.3735; 0.1256 0.3873 0.1218; 0.1741 0.1446 0.8396; 0.0767 0.1583 0.5714; 0.2074 0.1707 0.3305; 0.1057 0.1440 0.1114"}}, "notes_on_the_results": {"doubts": ["In HSE06 the polar cell lies 28% of the way from the pure phase to the tetragonal phase, so its piezoelectric constants can be far from an undistorted one's.", "The polar phase's softest strain has a modulus of 49 GPa in r²SCAN+rVV10, 18 GPa in r²SCAN, 56 GPa in PBEsol, 63 GPa in LDA and 57 GPa in HSE06, so the constants d that involve it are uncertain.", "The methods disagree widely on the polar phase's e33, in C/m²: from -0.66 to 0.8.", "In every method the tetragonal cell has distorted with the cell's own period, and only 43 to 48% of the Hf and Zr that could have eight bonds keep them. That can halve its permittivity."]}, "run_times": ["one phase's search with PET-MAD, and its r²SCAN+rVV10 relaxations in our DFT code, 6 runs (94 atoms): 654 to 9,647 s each on 8 vCPUs (Intel Xeon).", "r²SCAN+rVV10 relaxations and responses to fields and strains, for 3 phases, in our DFT code (94 atoms): 5,291 s on 16 vCPUs (Intel Xeon 6975P-C).", "the phases relaxed again in r²SCAN, in our DFT code, with steps from PET-MAD (94 atoms): 219 s on 8 vCPUs (AMD EPYC).", "r²SCAN relaxations and responses to fields and strains, for 3 phases, in our DFT code (94 atoms): 2,570 s on 16 vCPUs (Intel Xeon).", "the phases relaxed again in PBEsol, in our DFT code, with steps from PET-MAD (94 atoms): 175 s on 8 vCPUs (Intel Xeon).", "PBEsol relaxations and responses to fields and strains, for 3 phases, in our DFT code (94 atoms): 2,923 s on 16 vCPUs (AMD EPYC).", "the phases relaxed again in LDA, in our DFT code, with steps from PET-MAD (94 atoms): 361 s on 8 vCPUs (Intel Xeon).", "LDA relaxations and responses to fields and strains, for 3 phases, in our DFT code (94 atoms): 2,787 s on 16 vCPUs (Intel Xeon Platinum 8375C).", "HSE06 relaxations and responses to fields and strains, for 3 phases, in our DFT code (94 atoms): 21,216 s on 16 vCPUs (AMD EPYC)."]}